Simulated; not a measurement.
{"formula": "EuPd2Si2", "space_group": "I4/mmm", "property": "magnetic moments under pressure", "method": {"name": "r²SCAN, from cells of slightly less and more volume with the shape and atoms relaxed, at 0 K", "program": "dft", "known_error": "In our tests of r²SCAN on three strongly magnetic metals, the net moment's fall with pressure was within 12% of the measured one in two of them, but three times too small in YFe₂, and in 29 crystals whose d ln m/d ln V was 1 or more, another meta-GGA found no magnetic order in half, and typically differed by a factor of two in the rest."}, "notes": ["The remaining notes are on the crystal's structure and ground state.", "r²SCAN puts Eu's filled 4f levels too high, which narrows the gap of a compound of divalent Eu or closes it, and its volume can be 5% too small. It also binds trivalent Eu too weakly, by about 0.6 eV for each Eu atom beyond its usual error, in our test against measurement.", "r²SCAN can choose the wrong magnetic order in a metal."], "caution": "The crystal's structure or ground state is in some doubt; see the notes after the results.", "structure": {"cell": {"a": 4.231, "c": 9.941}, "sites": [["Eu", "2a", 0, 0, 0], ["Pd", "4d", 0, 0.5, 0.25], ["Si", "4e", 0, 0, 0.3781]], "relaxed_in": "r²SCAN", "starting_structure": "a calculated one from the Materials Project"}, "values": {"log_moment_slope_with_log_volume": 0.08, "hydrostatic_bulk_modulus_GPa": 114}, "ground_state": {"method": "r²SCAN", "program": "dft", "energy_above_hull_meV_per_atom": 0, "magnetic_order": "antiferromagnetic"}, "notes_on_the_results": {"notes": ["With 2% less and more volume (steps of 0.02 in ln V), and the shape and atoms relaxed, in the same magnetic order, the pressure changes by +2.39 and −2.18 GPa, which is a bulk modulus of 114 GPa. Each 1% of volume changes a by 0.37% and c by 0.25%.", "The integral of the spin density's size, which is 1.42 μB per atom, changes by −0.18% when squeezed and by +0.14% when stretched, so d ln m/d ln V is 0.08.", "The remaining notes are on the crystal's structure and ground state.", "Learned potentials relaxed some other structures of this formula and put them higher, and DFT didn't calculate them, so one may still be lower."]}, "run_times": {"this_property": ["r²SCAN relaxation in a fixed cell, 6 runs (10 atoms, 576 k-points, spin-polarised): from 28 s (1 step) to 49 s (3 steps) on 16 vCPUs (AMD EPYC), summing to 3.5 min."]}}